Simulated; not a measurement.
{"formula": "RbAg2FeV2O8", "space_group": "P-3", "property": "magnetic ground state among collinear orders", "method": {"name": "r²SCAN+U (U = 2.5 eV on Fe and 1 eV on V)", "program": "dft", "known_error": "On oxides and halides with a U in our tests, it told rightly whether a magnet has a net moment or is an antiferromagnet in 158 of 184, missed measured ordered moments by 0.3 μB on average, and gave an order to 10 of 11 that really have none. Its competing phases and elements may have used one too. Put on one zero, their energies agreed within 0.13 meV per atom in nine of ten, but about one magnetic run in fifty ended in another state."}, "notes": ["The moments are spins alone, and a site's is that within a sphere whose radius is about 0.4 of its atom's shortest bond.", "A label such as O2 counts that element's sites, in the structure's order.", "In our tests on oxides, the gap in r²SCAN with a U missed measured ones by 0.5 eV on average, and was about as often too wide as too narrow.", "The nearest spins form triangles, whose three spins can't all be opposed. So a non-collinear order, which this search leaves out, may be lower."], "caution": "Some of these results are doubtful; see the notes after them.", "values": {"magnetic_order": "antiferromagnetic", "kind_of_order_is_decided_in_this_method": true, "net_moment_μB_per_formula_unit": 0.0, "site_moments_μB": {"Fe": [4.03, -4.03], "O2": [0.06, -0.06]}, "list_of_orders": [{"order": "the ground state's order (spins opposed in 2/3 of the Fe–Fe pairs at 5.46 Å and all at 7.43 Å)", "energy_meV_per_magnetic_atom": -1.4}, {"order": "spins opposed in 2/3 of the Fe–Fe pairs at 5.46 Å and none at 7.43 Å", "energy_meV_per_magnetic_atom": -1.3}, {"order": "spins opposed in none of the Fe–Fe pairs at 5.46 Å and all at 7.43 Å", "energy_meV_per_magnetic_atom": -0.2}, {"order": "parallel spins", "energy_meV_per_magnetic_atom": 0}]}, "structure": {"cell": {"a": 5.465, "c": 7.428}, "sites": [["Rb", "1a", 0, 0, 0], ["Ag", "2d", "1/3", "2/3", 0.2673], ["Fe", "1b", 0, 0, 0.5], ["V", "2d", "1/3", "2/3", 0.7304], ["O", "2d", "1/3", "2/3", 0.9534], ["O", "6g", 0.0787, 0.332, 0.6572]], "relaxed_in": "r²SCAN+U (U = 2.5 eV on Fe and 1 eV on V)", "starting_structure": "a calculated one from the Materials Project"}, "measured": ["The measured magnetic order is antiferromagnetic, helical, k = (1/3, 1/3, about 0.39), by neutron diffraction, at low temperature (Amuneke et al., Chemistry of Materials, 2014).", "A real order can be non-collinear, or repeat over a longer distance than any of the few arrangements that are calculated."], "ground_state": {"method": "r²SCAN+U", "program": "dft", "energy_above_hull_meV_per_atom": 0}, "notes_on_the_results": {"notes": ["By their coarse meshes of k-points, the list's energies can be several meV off.", "Spins are opposed in 2/3 of the Fe–Fe pairs at 5.46 Å and in all at 7.43 Å. The spins form alternating (011) layers, 4.0 Å apart.", "This is the lowest state found from five collinear starts. The list's distances and energies, per Fe, are from rougher runs with fewer k-points, on the structure relaxed from parallel spins. With the full k-points, and relaxed only where that promised a gain, this state lies 1.4 meV per Fe below parallel spins. Relaxing this order promised next to no gain, so its structure is the one to which the parallel start relaxed. The list leaves out the state without moments, which lies at +2867."]}}